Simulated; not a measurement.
{"material": "amorphous SiO₂/largely crystalline HfO₂ with an oxide layer of 50% Gd and 50% La, at 10.9×10¹⁴ cations/cm²", "family": "thinner and thicker dipole layers between amorphous silica and largely crystalline hafnia", "design": {"dopant": "Gd", "codopant": "La", "share": 50, "cations": 12}, "added_cations_1e14_per_cm2": {"Gd": 5.44, "La": 5.44}, "method": "Learned potentials made this structure. NEP89 quenched the two films, and PET-MAD relaxed them, and then, with every mass set to 25 u, melted the middle of the stack at 5000 K, held it at 3200 K for 4.5 ps, cooled it to 1400 K in 9 ps and then to 100 K, and relaxed it. r²SCAN in VASP at 420 eV (PAW, Γ point, dipole correction) then relaxed it for up to 12 steps, towards 0.12 eV/Å. Atoms tagged 0 stayed where the potentials put them, and those tagged 2 moved as one body. A threshold shift is the vacuum step of a blank, which is the same stack with a layer of HfO₂, less this stack's. The learned potential is poor for open 4f shells, so it melted Y in place of Gd, and only the DFT relaxation tells the two apart. There Gd is trivalent, with its 4f electrons held in the core, so their levels are left out of the gap. Our DFT code has no PAW file of Eu, Gd or Yb with 4f in the core, so VASP calculated these cells. The undoped ones are our DFT code's. The blank's layer has as many cations as this one. What HSE06 adds to the blank is taken from a blank with eight. No cell was tested for whether bonds still join the silica to the hafnia.", "check_against_measurements": "At this dose the method failed its check. With La, Al and Y, mean shifts from the blank were 0.37 V off, where predicting no shift gives 0.29, though the three came out in the measured order. From the stack with no layer, which wasn't the check's zero, they were 0.20 V off. The measured values were interpolated or scaled from other doses, and the other elements and quantities are unchecked at this one. Measured with Gd alone, in other stacks: about −0.35 V from a cap of unknown dose, though +0.11 V without the gate's silicon overlayer (Caraveo-Frescas et al., Applied Physics Letters, 2012). Measured with La alone, in other stacks: −55 mV for each 10¹⁴/cm² (Suarez-Segovia et al., IEEE Electron Device Letters), and −0.35 V from a cap of unknown dose (Sato et al., VLSI Symposium 2008).", "limits": "There is no silicon channel, gate metal or fixed charge, and the layer was put at the interface by hand. The potentials have no explicit long-range electrostatics. PET-MAD's energies favour large dipoles more than r²SCAN's do, so it probably exaggerates differences between layers. The slab's free faces can set its gap. The melt's height is fixed by an assumed volume for each oxide, which the added thickness mostly repeats.", "note": "This is one small glass. Its step scatters from glass to glass by 0.6 to 1.2 V, depending on the layer, so only the mean of many is a prediction. A state's shares are of its weight inside VASP's PAW spheres, and another division would give other shares.", "zero_of_the_shifts": "The blank only adds HfO₂ to HfO₂, which should shift nothing, yet its vacuum step lies 0.41 ± 0.05 V from that of the stack with no layer, for an unknown cause. So the zero of these shifts is unsure by about that much, and those from the blank were mostly more negative than the measured ones.", "threshold_shift_of_all_cells_V": {"mean": -0.717, "standard_error": 0.077, "cells": 127, "mean_from_the_stack_with_no_layer": -0.307}, "r2SCAN": {"vacuum_step_hafnia_less_silica_eV": -0.969, "slab_gap_eV": 4.044, "highest_filled_state_shares": {"O": 0.92, "Si": 0.0, "Hf": 0.02, "La": 0.04, "Gd": 0.01}, "lowest_empty_state_shares": {"O": 0.14, "Si": 0.0, "Hf": 0.86, "La": 0.0, "Gd": 0.0}, "threshold_shift_V": -0.688, "largest_force_left_eV_per_angstrom": 0.247, "dopants": {"Gd": {"effective_coordination_number": 5.26, "oxygen_bond_angstrom": 2.285, "share_of_its_oxygens_on_Si": 0.57, "share_of_its_oxygens_on_Hf": 0.43}, "La": {"effective_coordination_number": 5.14, "oxygen_bond_angstrom": 2.416, "share_of_its_oxygens_on_Si": 0.31, "share_of_its_oxygens_on_Hf": 0.69}}, "Si_O_Si_bridges": 39, "oxygens_on_one_Si": 18, "O_O_bonds": 0}, "structure_from_the_learned_potentials": {"cell_angstrom": [10.5, 10.5, 31.0], "elements": "O O O O O O O O Si O Si O O O Si O Si O O Si O Si O O Si Si Si O O O Si O O O Si O Si O O O Si O O O O O O O O Si Si Si Si O Si O O O O Si O O Si O Si O Si O O O Si Si Hf O O Hf Hf O O O O Hf O O O O O Hf O Hf O O O O Hf O O Hf O Hf O Hf O O O O O O Hf O O O O Hf Hf Hf O Hf O O Hf O O O Hf O Hf O O O Hf Hf O O Hf O Hf O O O Hf O Hf O O O O O O La O Gd O O O O La Gd Gd Gd O La La La O O Gd O O O Gd La O O", "tags": "001010101101101100101000000111100101010101101000101000101111001110101011212122221212212111121121211212122211222212112122112122122122112111121211111111111111111111111111111111", "positions_angstrom": [[5.346, 7.885, 5.621], [6.791, 5.822, 6.022], [6.572, 0.908, 10.461], [0.037, 2.566, 6.837], [7.034, 4.587, 12.734], [3.437, 4.273, 8.256], [0.288, 4.529, 14.408], [1.665, 0.792, 5.869], [5.275, 5.106, 16.674], [10.491, 3.32, 11.947], [1.586, 2.216, 6.631], [7.255, 4.973, 10.045], [1.092, 9.357, 10.606], [2.336, 8.826, 7.367], [7.372, 10.287, 9.567], [1.741, 3.435, 10.046], [7.77, 0.373, 6.47], [4.191, 5.452, 5.997], [5.365, 2.348, 12.324], [1.474, 7.513, 7.844], [4.497, 10.471, 11.634], [8.383, 5.905, 6.291], [7.542, 0.557, 8.065], [5.347, 9.317, 7.817], [9.937, 8.491, 6.081], [5.214, 8.133, 8.932], [2.143, 9.734, 6.006], [1.19, 5.586, 11.521], [6.21, 6.434, 16.757], [3.94, 8.326, 9.957], [0.434, 0.384, 13.971], [5.153, 6.782, 8.017], [8.458, 3.424, 8.156], [1.762, 9.968, 14.101], [2.932, 2.97, 9.071], [1.912, 7.603, 15.265], [5.375, 6.476, 6.42], [9.812, 8.316, 12.286], [8.534, 5.994, 7.916], [2.663, 7.836, 12.056], [9.028, 3.075, 6.658], [5.531, 3.999, 17.893], [9.92, 4.764, 9.809], [8.937, 9.77, 6.171], [8.775, 6.777, 14.156], [9.098, 7.178, 5.544], [3.725, 9.862, 5.565], [1.899, 6.135, 7.064], [10.22, 0.302, 12.44], [8.52, 4.809, 9.027], [6.868, 5.625, 11.5], [2.922, 4.879, 6.825], [5.168, 9.394, 6.189], [10.449, 7.977, 7.536], [10.129, 9.612, 11.308], [0.84, 8.941, 5.302], [7.233, 8.933, 13.197], [0.904, 1.947, 14.032], [8.861, 9.993, 10.297], [0.607, 4.309, 10.812], [6.382, 10.398, 5.756], [2.355, 1.893, 8.017], [2.313, 8.206, 10.534], [4.115, 2.208, 9.954], [5.041, 1.372, 11.061], [8.192, 1.866, 5.962], [2.715, 9.008, 15.041], [2.261, 3.598, 6.033], [1.728, 7.218, 9.398], [8.988, 4.465, 5.807], [8.362, 7.764, 12.94], [10.443, 3.165, 13.552], [3.97, 2.454, 25.273], [10.406, 8.105, 18.26], [2.681, 4.208, 25.643], [2.916, 9.311, 21.614], [1.304, 4.206, 24.173], [0.182, 9.457, 23.876], [7.962, 5.95, 23.682], [7.956, 9.451, 23.682], [0.991, 5.283, 17.309], [3.967, 9.454, 25.274], [4.198, 5.878, 19.844], [5.435, 5.955, 23.875], [5.121, 7.704, 25.694], [4.097, 4.284, 21.764], [2.708, 9.455, 23.69], [5.465, 4.23, 20.174], [9.261, 7.637, 21.833], [6.961, 2.379, 17.168], [7.042, 2.818, 19.832], [7.926, 7.703, 25.634], [7.183, 0.713, 21.882], [2.994, 9.613, 16.527], [1.304, 7.707, 24.175], [1.858, 2.369, 19.837], [2.676, 0.705, 25.644], [5.391, 7.7, 20.177], [6.75, 6.038, 19.913], [3.972, 5.954, 25.271], [6.719, 7.677, 22.041], [6.556, 4.206, 24.168], [6.715, 4.266, 21.974], [10.367, 7.707, 25.698], [5.123, 4.205, 25.695], [2.678, 7.708, 25.646], [0.666, 0.629, 18.177], [1.581, 4.186, 21.903], [9.215, 9.454, 25.266], [2.712, 5.958, 23.689], [0.185, 2.457, 23.877], [5.431, 9.457, 23.878], [4.539, 9.89, 20.7], [9.217, 2.456, 25.266], [8.116, 2.662, 21.54], [8.016, 9.272, 21.576], [5.118, 0.706, 25.697], [2.922, 2.624, 21.544], [7.925, 0.707, 25.631], [10.365, 0.706, 25.695], [0.156, 7.805, 20.316], [4.475, 2.325, 20.246], [7.928, 4.208, 25.644], [4.04, 7.595, 21.716], [6.548, 0.706, 24.165], [7.959, 2.464, 23.682], [2.071, 4.522, 15.822], [0.188, 5.958, 23.882], [10.37, 4.204, 25.697], [4.592, 8.213, 18.423], [1.302, 0.706, 24.173], [9.217, 5.954, 25.268], [9.737, 2.003, 20.608], [1.547, 6.249, 19.951], [6.551, 7.706, 24.165], [1.503, 7.702, 22.061], [2.869, 5.939, 21.496], [1.864, 0.705, 21.936], [8.067, 1.021, 18.009], [2.71, 2.452, 23.691], [8.102, 5.97, 21.495], [5.432, 2.457, 23.877], [0.595, 0.644, 20.124], [9.259, 4.327, 21.59], [5.703, 4.395, 15.225], [8.901, 2.812, 13.912], [7.841, 6.896, 11.663], [6.978, 9.08, 19.866], [6.547, 8.78, 9.768], [2.329, 7.296, 17.82], [8.145, 4.04, 16.8], [1.254, 6.524, 13.357], [9.381, 6.174, 19.809], [5.322, 6.133, 11.739], [5.342, 0.937, 17.721], [9.768, 0.033, 15.017], [5.679, 9.023, 16.588], [9.468, 10.051, 17.208], [6.055, 0.696, 19.772], [4.893, 8.484, 12.307], [4.21, 8.783, 14.39], [0.249, 4.193, 19.698], [7.513, 0.992, 13.446], [3.006, 1.247, 17.784], [2.599, 2.767, 16.297], [1.758, 9.276, 19.979], [4.79, 4.323, 13.201], [7.853, 8.613, 16.932], [3.688, 5.523, 16.674], [6.803, 1.481, 15.394], [8.049, 4.706, 14.716], [8.393, 6.569, 17.729], [2.882, 5.07, 13.984], [9.689, 9.733, 20.528]]}, "structure_after_r2SCAN": {"cell_angstrom": [10.5, 10.5, 31.0], "elements": "O O O O O O O O Si O Si O O O Si O Si O O Si O Si O O Si Si Si O O O Si O O O Si O Si O O O Si O O O O O O O O Si Si Si Si O Si O O O O Si O O Si O Si O Si O O O Si Si Hf O O Hf Hf O O O O Hf O O O O O Hf O Hf O O O O Hf O O Hf O Hf O Hf O O O O O O Hf O O O O Hf Hf Hf O Hf O O Hf O O O Hf O Hf O O O Hf Hf O O Hf O Hf O O O Hf O Hf O O O O O O La O Gd O O O O La Gd Gd Gd O La La La O O Gd O O O Gd La O O", "tags": "001010101101101100101000000111100101010101101000101000101111001110101011212122221212212111121121211212122211222212112122112122122122112111121211111111111111111111111111111111", "positions_angstrom": [[5.346, 7.885, 5.621], [6.791, 5.822, 6.022], [6.565, 0.906, 10.443], [0.037, 2.566, 6.837], [7.013, 4.63, 12.634], [3.437, 4.273, 8.256], [0.353, 4.672, 14.331], [1.665, 0.792, 5.869], [5.347, 5.337, 16.461], [10.475, 3.438, 11.904], [1.586, 2.216, 6.631], [7.246, 4.999, 10.0], [1.129, 9.456, 10.418], [2.336, 8.826, 7.367], [7.361, 10.293, 9.542], [1.755, 3.466, 10.046], [7.77, 0.373, 6.47], [4.191, 5.452, 5.997], [5.366, 2.348, 12.271], [1.474, 7.513, 7.844], [4.415, 10.495, 11.504], [8.383, 5.905, 6.291], [7.542, 0.557, 8.065], [5.347, 9.317, 7.817], [9.937, 8.491, 6.081], [5.214, 8.133, 8.932], [2.143, 9.734, 6.006], [1.187, 5.689, 11.451], [6.371, 6.594, 16.421], [3.932, 8.352, 9.904], [0.506, 0.521, 13.739], [5.153, 6.782, 8.017], [8.458, 3.424, 8.156], [1.824, 10.095, 13.872], [2.932, 2.97, 9.071], [1.955, 7.796, 15.151], [5.375, 6.476, 6.42], [9.87, 8.441, 12.12], [8.534, 5.994, 7.916], [2.634, 7.962, 12.002], [9.028, 3.075, 6.658], [5.579, 4.244, 17.69], [9.939, 4.799, 9.756], [8.937, 9.77, 6.171], [8.986, 6.947, 14.014], [9.098, 7.178, 5.544], [3.725, 9.862, 5.565], [1.899, 6.135, 7.064], [10.319, 0.45, 12.213], [8.52, 4.809, 9.027], [6.872, 5.691, 11.428], [2.922, 4.879, 6.825], [5.168, 9.394, 6.189], [10.449, 7.977, 7.536], [10.186, 9.729, 11.139], [0.84, 8.941, 5.302], [7.309, 9.051, 13.074], [0.981, 2.071, 13.893], [8.871, 10.044, 10.195], [0.629, 4.389, 10.77], [6.382, 10.398, 5.756], [2.355, 1.893, 8.017], [2.322, 8.279, 10.47], [4.137, 2.246, 9.912], [5.023, 1.384, 11.013], [8.192, 1.866, 5.962], [2.764, 9.188, 14.867], [2.261, 3.598, 6.033], [1.736, 7.228, 9.39], [8.988, 4.465, 5.807], [8.44, 7.902, 12.815], [10.495, 3.303, 13.509], [4.152, 2.754, 24.936], [10.522, 8.394, 17.987], [2.863, 4.507, 25.306], [3.048, 9.592, 21.294], [1.486, 4.506, 23.836], [0.364, 9.756, 23.539], [8.144, 6.249, 23.345], [8.139, 9.751, 23.345], [1.04, 5.461, 17.154], [4.149, 9.754, 24.936], [4.333, 6.174, 19.55], [5.617, 6.255, 23.538], [5.303, 8.004, 25.357], [4.231, 4.582, 21.447], [2.89, 9.754, 23.353], [5.598, 4.512, 19.889], [9.4, 7.931, 21.531], [6.998, 2.606, 16.943], [7.166, 3.11, 19.522], [8.108, 8.003, 25.297], [7.357, 1.001, 21.576], [3.036, 9.876, 16.314], [1.486, 8.007, 23.838], [2.004, 2.654, 19.52], [2.858, 1.004, 25.308], [5.544, 7.972, 19.901], [6.878, 6.305, 19.623], [4.154, 6.254, 24.934], [6.867, 7.968, 21.726], [6.738, 4.505, 23.831], [6.865, 4.552, 21.663], [10.549, 8.007, 25.361], [5.305, 4.504, 25.358], [2.86, 8.007, 25.309], [0.78, 0.931, 17.89], [1.736, 4.487, 21.596], [9.397, 9.754, 24.929], [2.894, 6.258, 23.352], [0.367, 2.756, 23.54], [5.613, 9.756, 23.541], [4.69, 10.12, 20.412], [9.399, 2.755, 24.929], [8.26, 2.955, 21.206], [8.175, 9.558, 21.261], [5.3, 1.005, 25.36], [3.059, 2.923, 21.231], [8.107, 1.007, 25.294], [10.547, 1.005, 25.358], [0.282, 8.102, 20.03], [4.617, 2.595, 19.999], [8.11, 4.507, 25.306], [4.165, 7.879, 21.404], [6.73, 1.006, 23.828], [8.141, 2.763, 23.346], [2.166, 4.807, 15.649], [0.37, 6.257, 23.545], [10.552, 4.503, 25.36], [4.766, 8.483, 18.137], [1.484, 1.006, 23.836], [9.399, 6.253, 24.932], [9.868, 2.287, 20.277], [1.68, 6.567, 19.675], [6.733, 8.006, 23.828], [1.645, 8.018, 21.748], [3.018, 6.225, 21.187], [2.009, 0.998, 21.614], [8.088, 1.245, 17.78], [2.892, 2.752, 23.354], [8.246, 6.258, 21.18], [5.614, 2.756, 23.54], [0.736, 0.948, 19.827], [9.383, 4.617, 21.256], [5.727, 4.495, 15.072], [8.962, 2.962, 13.89], [7.873, 6.942, 11.621], [7.149, 9.326, 19.567], [6.544, 8.783, 9.767], [2.503, 7.605, 17.628], [8.211, 4.208, 16.634], [1.119, 6.736, 13.267], [9.513, 6.488, 19.526], [5.333, 6.211, 11.609], [5.395, 1.182, 17.441], [9.814, 0.167, 14.748], [5.795, 9.347, 16.308], [9.556, 10.307, 16.972], [6.18, 0.953, 19.496], [4.934, 8.528, 12.206], [4.269, 8.927, 14.258], [0.401, 4.492, 19.38], [7.599, 1.17, 13.257], [3.1, 1.55, 17.487], [2.81, 3.064, 15.943], [1.905, 9.566, 19.651], [4.735, 4.376, 13.104], [7.941, 8.847, 16.63], [3.783, 5.813, 16.468], [6.865, 1.625, 15.197], [8.074, 4.909, 14.585], [8.551, 6.848, 17.445], [2.892, 5.325, 13.815], [9.85, 10.032, 20.246]]}, "run_times": ["melt and quench of 2 cells with the learned potential PET-MAD, 64 runs (174 atoms): 2,532 to 4,941 s each on 4 vCPUs (AMD EPYC, Intel Xeon).", "r²SCAN relaxation in VASP, 127 runs (174 atoms): 2,236 to 8,205 s each on 16 vCPUs (AMD EPYC, Intel Xeon).", "HSE06 single point in VASP, 4 runs (174 atoms): 1,864 to 2,504 s each on 16 vCPUs (AMD EPYC, Intel Xeon)."]}